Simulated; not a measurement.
{"formula": "Ba3Bi2O", "space_group": "Pbam", "property": "band gap under pressure", "method": {"name": "r²SCAN+rVV10, from cells of slightly less and more volume with the shape and atoms relaxed, at 0 K", "program": "dft", "known_error": "In our tests of r²SCAN on nine mostly stiff crystals without moments, the gap's dE/d ln V was on average 1.0 eV from the measured one and its dE/dP 7 meV per GPa, though a soft crystal's error per GPa can be many times that."}, "notes": ["The remaining notes are on the crystal's structure and ground state.", "The ground state's band edges weren't searched for again with spin–orbit coupling, so its gap with that may be too wide. The ground state's two gaps alone don't show whether spin–orbit coupling has inverted the bands.", "Without spin–orbit coupling, the gap in r²SCAN+rVV10 of a compound of Pb, Bi or Po can be far wider than the real one, as it is in PbTe and Bi₂Te₃.", "With spin–orbit coupling a gap in r²SCAN+rVV10 is usually too narrow, unless the bands are inverted, so it needn't be nearer the real one than the gap without."], "caution": "Some of these results are doubtful; see the notes after them.", "values": {"gap_slope_with_pressure_meV_per_GPa": 72.4, "gap_slope_with_log_volume_eV": -2.33, "least_direct_gap_slope_with_log_volume_eV": -1.86, "hydrostatic_bulk_modulus_GPa": 32.2}, "structure": {"cell": {"a": 12.649, "b": 12.973, "c": 5.121}, "sites": [["Ba", "4g", 0.0325, 0.1702, 0], ["Ba", "4g", 0.1795, 0.5179, 0], ["Ba", "4h", 0.2445, 0.7357, 0.5], ["Bi", "4h", 0.0136, 0.3837, 0.5], ["Bi", "4h", 0.1162, 0.974, 0.5], ["O", "4g", 0.2291, 0.1892, 0]], "relaxed_in": "r²SCAN+rVV10", "starting_structure": "a guess, made by putting other elements into another crystal's structure, and relaxing or resizing it with learned potentials"}, "ground_state": {"method": "r²SCAN+rVV10", "program": "dft", "energy_above_hull_meV_per_atom": 28, "band_gap_eV": 0.39, "band_gap_with_spin_orbit_eV": 0.2, "magnetic_order": "none"}, "notes_on_the_results": {"notes": ["With 1% less and more volume (steps of 0.01 in ln V), and the shape and atoms relaxed, the pressure changes by +0.33 and −0.31 GPa, which is a bulk modulus of 32.2 GPa. Each 1% of volume changes a by 0.35%, b by 0.40% and c by 0.24%.", "The r²SCAN+rVV10 gap changes by +23 meV when squeezed and by −23 meV when stretched, so dE/d ln V is −2.33 eV and dE/dP is 72.4 meV per GPa.", "The least direct gap changes by +18 meV when squeezed and by −19 meV when stretched, so its dE/d ln V is −1.86 eV and its dE/dP is 57.6 meV per GPa.", "Spin–orbit coupling may invert the bands, and these values, which leave it out, could then be far off."]}, "run_times": {"this_property": ["r²SCAN+rVV10 relaxation in a fixed cell, 6 runs (24 atoms, 60 k-points): from 18 s (1 step) to 57 s (5 steps) on 16 vCPUs (AMD EPYC), summing to 3.4 min.", "r²SCAN+rVV10 single point with band energies, 3 runs (24 atoms, 36 k-points, bands at 17 k-points): 16 to 18 s each on 16 vCPUs (AMD EPYC), summing to 51 s.", "Together these used 68 vCPU-minutes."]}}